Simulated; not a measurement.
{"defect": "a vacancy of O", "place": "0.1 Å into the amorphous SiO₂ from interface 1, the upper (001) face of Si under SiO₂", "stack": "ZrO₂/SiO₂ on Si(001)", "series": ["the vacancy at site 99 in a stack of HfO₂/SiO₂ on Si(001), and in stacks of the same bonding, by the high-κ layer's share of Zr"], "model": "The clean cell has 289 atoms and is 10.9 × 10.9 Å in the plane. It repeats 16 Å of Si, 6 Å of amorphous SiO₂, 10 Å of amorphous ZrO₂ and 6 Å of amorphous SiO₂, with no vacuum. The cell is a periodic stack of 16 Å of Si(001), at its own r²SCAN lattice in the plane, and 10 Å of amorphous ZrO₂, of about 5.5 g/cm³, with 6 Å of amorphous SiO₂ between them on each side. The channel's two faces have 24 Si–O and 4 Si–H bonds, and 2 Si–Si between their own atoms. The film has just enough oxygen to close every shell. The learned potentials NEP89 and PET-MAD melted the film and cooled it over about 160 ps, with restraints that kept the faces' chosen bonds, the layers and a small dipole, and kept it from crystallising. It was chosen from several such quenches for a clean gap and a weak field in the channel, in r²SCAN, as HfO₂/SiO₂ on Si(001), whose elements were then changed. r²SCAN made and undid 12 defects in it, to let it settle, and relaxed its atoms and its period. A real interface has many local structures, and this is only one model.", "method": "Plane-wave PAW DFT in our DFT code, with waves that fade out about a cutoff of 510 eV and end at 561, the one k-point (¼, ¼, ¼) and 0.01 eV of Gaussian smearing. The meta-GGA r²SCAN and the screened hybrid HSE06 each relaxed all the atoms, at a fixed lattice. The learned potential PET-MAD, which knows no charge, relaxed 48 starts near this site and proposed 12 forms. Rough neutral single points, and then the relaxed states' orbitals, suggested which charges could be stable with the Fermi level between about -1.6 and 2.7 eV on HSE06's scale below. No charge past ±4 was tried, nor past ±2 in a cell that differs from the clean one only by an O atom or an added H. r²SCAN relaxed the likeliest forms, and some that were built by rule, with the charge +2 or 0. In each charge that it held, it also relaxed any new form among the lowest two that another learned potential found from those forms and 32 or more distortions. That search had two rounds, whose starts and forms are counted together, repeats included. The second had more and other distortions, and handed up to twice as many forms to r²SCAN. HSE06 relaxed the lowest of them and further starts, with the charge 0. Each charge's lowest state was then solved again, in every functional, with a free spin and a search for lower electronic states. A charge counts only if it stays at the defect. Its periodic images are removed by this study's own solution of Komsa and Pasquarello's model, with a Gaussian charge and a fitted dipole between layers of calculated permittivity, lined up at the far atoms. As a check, HSE06 relaxed each state again in a cell of twice the area, without that search. A layer's band edges are calculated apart, in the same functional on a k-mesh, and lined up by the potential at its inner atoms. They are the bulk material's, and lack a thin layer's confinement, though a monolayer's are those of the lone sheet. A crystal's have r²SCAN's shift from spin–orbit coupling, which nothing else has, and a glass's lie in the tails of its bands. No energy has vibrations or temperature.", "known_errors": "Against 10 measured levels of dangling bonds at Si and SiC under SiO₂, HSE06 was 0.58 eV off on average (28% of the gap). That failed our check, as it did no better between like cases than predicting no change. On Si its +1/0 levels were on average 0.31 eV too low (28%), and its 0/−1 levels 0.13 eV too high (12%). On SiC those of a C adatom over a second-layer C, which may not be the measured centre, were 2.01 eV too high (62%). Against 46 measured levels of main-group defects in bulk crystals, placed in the middle of such stacks' channels, HSE06 gave a value for 43, and was 0.13 eV off on average (7% of the gap). That missed our marks, but beat predicting no change between like cases. Against 24 measured levels of transition metals placed likewise, HSE06 was 0.18 eV off on average (13% of the gap). That passed our check. Against 9 measured levels in insulators, which are less surely assigned, HSE06 gave a value for 7, and was 0.54 eV off on average (8% of the insulator's calculated gap), mostly too low. That missed our marks, but beat predicting no change between like cases. Against 36 measured valence offsets at insulators, HSE06 was 0.73 eV off on average (36% of their size), mostly too low. That missed our marks, but beat predicting no change between like cases. HSE06's isotropic hyperfine couplings were a median of 22% from 9 measured ones. That missed our marks, but beat predicting no change between like cases. This stack's HSE06 barrier for holes from Si into amorphous SiO₂, as a mean over its interfaces, is 0.61 eV (14%) under the median of 4 laboratories' measurements. This stack's HSE06 barrier for electrons from the valence edge of Si into amorphous SiO₂, as a mean over its interfaces, is 0.63 eV (15%) under the median of 2 laboratories' measurements. A 4×4 k-mesh moved r²SCAN's formation energies of seven defects by up to 0.03 eV (about 1%) in a stack on Si that is 12 Å wide, and a Si vacancy's by 0.18 eV (about 5%) in one of 11 Å. The search for forms had one round unless the method says two, and it can miss a lower one, above all in a glass. After one round, a harder search put some charge over 0.1 eV lower in r²SCAN in 18 of 70 random defects, by 0.55 eV on average (19% of those formation energies) and up to 1.3. After two, a third round did so in 8 of 50 others, by 0.47 eV on average (23% of those formation energies) and up to 1.0. A state with fewer than two unpaired electrons had our DFT code's light search for lower electronic states, and its standard one lowered none of 180 such states. In 139 defects, VASP's r²SCAN levels on the same structures differed by 0.02 eV on average (0.8% of the first layer's HSE06 gap).", "notes": ["Other charges were tried only in r²SCAN, which gave none that HSE06 took up. This cell can't show a shallow level.", "The defect may have further levels in its own layer's wider gap, since a charge whose orbital lies in the bands of Si can't be kept on it here."], "conventions": "Edges, levels and orbitals count from each functional's own valence edge of Si, where that layer comes nearest to the defect. A formation energy has the Fermi level there, and exchanges atoms with O₂ molecules. Atoms keep their numbers in the clean stack. The near atoms' places count from the defect's centre, with z across the layers. Each is at its periodic image nearest that, so a bond may cross the cell's edge. An IAO charge is an atom's charge in our DFT code's intrinsic atomic orbitals.", "the_site_in_the_clean_stack_in_HSE06": {"atoms": [{"atom": "O99", "bonds_angstrom": ["Si 1.627", "Si 1.630"], "bond_angles_degrees": [153.8], "iao_charge": -0.91}], "distances_between_its_neighbours_angstrom": [3.17]}, "band_edges_eV": {"HSE06": {"Si": {"valence": 0.0, "conduction": 1.13}, "amorphous SiO₂": {"valence": -3.96, "conduction": 3.51}, "amorphous ZrO₂": {"valence": -3.09, "conduction": 1.97}}, "HISS": {"Si": {"valence": 0.0, "conduction": 1.41}, "amorphous SiO₂": {"valence": -4.45, "conduction": 4.1}, "amorphous ZrO₂": {"valence": -3.52, "conduction": 2.34}}, "TASK": {"Si": {"valence": 0.0, "conduction": 1.0}, "amorphous SiO₂": {"valence": -3.74, "conduction": 4.76}, "amorphous ZrO₂": {"valence": -2.83, "conduction": 1.84}}, "r²SCAN": {"Si": {"valence": 0.0, "conduction": 0.76}, "amorphous SiO₂": {"valence": -3.37, "conduction": 3.0}, "amorphous ZrO₂": {"valence": -2.63, "conduction": 1.36}}, "G₀W₀ from HSE06, in the bulk crystal, on HSE06's scale, with no like correction to the defect's levels": {"known_error": "G₀W₀'s edges aren't shown to be better than the hybrids'. It has no vertex terms or vibrations, its gap of Si is 1.41 eV, or 26% over the 1.12 measured at room temperature, and a start from r²SCAN made seven crystals' gaps 6 to 15% narrower.", "Si": {"valence": -0.55, "conduction": 0.86}}}, "lowest held charges as the Fermi level rises through the gap of Si": {"HSE06": ["0"], "HISS": ["0"], "TASK": ["0"], "r²SCAN": ["0"]}, "charge_states": [{"charge": "0", "formation_energy_eV": {"HSE06": 4.45, "HISS": 4.82, "r²SCAN": 4.62}, "in_HSE06": {"net_spin_moment_mu_B": 0, "atoms": [{"atom": "Si96", "bonds_angstrom": {"O107": 1.679, "Si88": 2.387, "Si87": 2.441, "Si95": 2.492}, "bond_angles_degrees": [97.5, 102.4, 105.6, 111.1, 114.7, 123.3], "iao_charge": 0.56, "iao_charge_in_the_clean_stack": 1.08}, {"atom": "Si95", "bonds_angstrom": {"O106": 1.65, "Si84": 2.375, "Si85": 2.406, "Si96": 2.492}, "bond_angles_degrees": [103.1, 104.0, 108.4, 110.1, 112.5, 118.7], "iao_charge": 0.56, "iao_charge_in_the_clean_stack": 1.08}], "distances_across_the_defect_angstrom": {"Si96–Si95": 2.49}, "new_bonds_angstrom": {"Si95–Si96": 2.49}, "largest_move_of_a_host_atom_angstrom": {"within 5 Å": 0.42, "beyond": 0.13}, "included_correction_for_periodic_images_eV": 0.0, "near_atoms_angstrom": {"Si96": [0.93, 0.85, -0.33], "Si95": [-0.96, -0.77, -0.46], "O106": [-1.61, -1.09, 1.02], "O107": [1.57, 1.07, 1.2], "Si87": [-0.11, 2.65, -1.62], "Si85": [-0.03, -2.59, -1.73], "Si88": [2.58, 0.03, -1.84], "Si84": [-2.76, 0.17, -1.69], "Si160": [-1.62, -2.02, 2.34], "Si175": [2.61, 0.7, 2.41], "Si80": [1.27, -1.32, -3.25], "Si79": [-1.42, 1.42, -3.18], "O220": [-0.5, -3.15, 2.11], "O129": [3.0, -0.87, 2.26], "O97": [2.78, -2.69, -0.1], "O169": [-1.06, -1.18, 3.59], "Si93": [-2.0, 3.63, -0.55]}}, "change of HSE06's formation energy in a cell of twice the area, eV": 0.0}], "to_add_to_HSE06's_formation_energies_eV": {"with O from amorphous SiO₂ that is in equilibrium with the element Si": -4.29}, "charges_tried_and_not_held": {"r²SCAN": {"+2": "a hole lay in the stack's own filled states, wholly or in part"}}, "agreement_of_the_functionals": {"formation_energies_of_one_sign": "1 of 1"}, "run_times": ["r²SCAN relaxation in our DFT code, 6 runs (288 to 289 atoms): 106 to 321 s each on 16 vCPUs (AMD EPYC, Intel Xeon).", "search of the defect's forms with the learned potential PET-MAD, 2 runs (288 atoms): 510 to 599 s each on 16 vCPUs (AMD EPYC).", "r²SCAN single point with a search for lower states in our DFT code, 2 runs (288 to 289 atoms): 267 to 285 s each on 16 vCPUs (AMD EPYC).", "r²SCAN rough single points on the proposed forms in our DFT code, 2 runs (288 atoms): 116 to 260 s each on 16 vCPUs (Intel Xeon).", "relaxations with a learned potential, and not DFT, 2 runs (288 atoms): 6 to 12 s each on one shared H100.", "HSE06 relaxation in our DFT code (289 atoms): 528 s on 32 vCPUs (AMD EPYC).", "HSE06 single point with a search for lower states in our DFT code (289 atoms): 1,065 s on 32 vCPUs (AMD EPYC).", "HSE06 relaxation in our DFT code, 2 runs (288 to 577 atoms): 16 to 53 s each on one H200.", "HSE06 single point with a search for lower states in our DFT code (288 atoms): 55 s on one H200.", "HISS single point with a search for lower states in our DFT code (288 atoms): 73 s on one H200.", "HISS single point with a search for lower states in our DFT code (289 atoms): 1,199 s on 32 vCPUs (AMD EPYC).", "TASK single point with a search for lower states in our DFT code, 2 runs (288 to 289 atoms): 291 to 371 s each on 16 vCPUs (AMD EPYC).", "HSE06 relaxation in our DFT code (578 atoms): 58 s on one H100."]}